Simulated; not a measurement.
{"formula": "C5H4O2", "space_group": "Pna2_1", "property": "relaxed structure and formation energy", "method": {"name": "r²SCAN+rVV10", "program": "dft", "known_error": "On molecular and organic crystals with hydrogen in our tests, none with a Hubbard U, it put 14 formation energies 0.1 eV per atom below their measured enthalpies, and made volumes 5% too small, on average. Its competing phases and elements may have used any of our builds. Put on one zero, their energies agreed within 0.13 meV per atom in nine of ten, but about one magnetic run in fifty ended in another state."}, "notes": ["The hull is built from a list of measured and predicted phases of these elements, in the same method. Most of those were relaxed by a learned potential and then loosely by DFT, which in a few left the potential's cell as it was.", "The formation energy leaves out zero-point energy, which matters with so much hydrogen.", "The cohesive energy is relative to free atoms, and not to free molecules.", "An organic compound can lie far above the hull and still keep, since its bonds change only over high barriers.", "The groups are judged by their atoms' distances, and leave out bonds to metals.", "A label such as C1 counts that element's sites, in the structure's order.", "The formation energy is relative to graphite, H₂ molecules and O₂ molecules.", "In a crystal of molecules, the gap in r²SCAN+rVV10 was typically 35 to 45% narrower than by G₀W₀ in our tests."], "values": {"formation_energy_eV_per_atom": -0.288, "energy_above_hull_meV_per_atom": 294, "cohesive_energy_eV_per_atom": 5.16, "band_gap_eV": 3.19, "gap_is_direct": false, "least_direct_gap_eV": 3.31, "density_g_per_cm3": 1.53, "volume_Å3_per_atom": 9.49, "magnetic_order": "none", "covalent_groups_of_non_metals_per_formula_unit": {"C5H4O2": 1}, "dimensions_of_bonding": 0, "is_polar": true, "nearest_neighbours_Å": {"C–H": 1.08, "C–O": 1.22}, "neighbours": {"C1, C2 and C4": "1 H at 1.08 Å and 2 C at 1.35 to 1.43 Å (C–C–C 118 to 121°)", "C3": "2 O at 1.22 and 1.40 Å and 1 C at 1.43 Å", "C5": "1 H at 1.08 Å, 1 O at 1.35 Å and 1 C at 1.35 Å (O–C–C 122°)", "H1, H2, H3 and H4": "1 C at 1.08 Å", "O1": "1 C at 1.22 Å", "O2": "2 C at 1.35 and 1.40 Å (122° apart)"}, "lowest_mixture_of_other_formulas": [{"formula": "H2O", "space_group": "R-3", "share_of_atoms": 0.545, "formation_energy_eV_per_atom": -1.067, "structure_is_from": "the Materials Project"}, {"formula": "C", "share_of_atoms": 0.455}], "energy_above_that_mixture_meV_per_atom": 294}, "measured": ["Measured at 150 K: a = 19.263 Å, b = 3.886 Å and c = 5.902 Å (Blake et al., Acta Crystallographica C, 1994; COD 2010290). The relaxed volume is 5.5% smaller. In the measured cell, the relaxed fractional coordinates put every atom but H within 0.09 Å of its measured place, and every H within 0.33 Å. A measured place of H is often rough, above all where it was found with X-rays, which hardly see H and put it too near the atom that it is bonded to.", "Measured: volume 10.04 Å³/atom (150 K, diffraction)."], "structure": {"cell": {"a": 19.079, "b": 3.751, "c": 5.834}, "sites": [["C", "4a", 0.0631, 0.1691, 0], ["C", "4a", 0.0838, 0.3462, 0.1918], ["C", "4a", 0.1125, 0.0772, 0.8255], ["C", "4a", 0.1548, 0.4475, 0.2215], ["C", "4a", 0.2004, 0.3724, 0.0516], ["H", "4a", 0.0093, 0.0858, 0.9764], ["H", "4a", 0.0461, 0.4109, 0.3244], ["H", "4a", 0.1714, 0.5867, 0.374], ["H", "4a", 0.2554, 0.4426, 0.0508], ["O", "4a", 0.1026, 0.9033, 0.6523], ["O", "4a", 0.181, 0.1998, 0.8595]], "relaxed_in": "r²SCAN+rVV10", "before_relaxation": {"source": "a measured one from the Crystallography Open Database", "space_group": "Pna2_1", "cell": {"a": 19.263, "b": 3.886, "c": 5.902}, "sites": [["C", "4a", 0.0639, 0.1769, 0], ["C", "4a", 0.0831, 0.3492, 0.1861], ["C", "4a", 0.1136, 0.0882, 0.8279], ["C", "4a", 0.1532, 0.4558, 0.2165], ["C", "4a", 0.1989, 0.3809, 0.0527], ["H", "4a", 0.0145, 0.084, 0.9889], ["H", "4a", 0.041, 0.402, 0.2979], ["H", "4a", 0.16, 0.584, 0.3339], ["H", "4a", 0.244, 0.474, 0.0609], ["O", "4a", 0.1039, 0.924, 0.6573], ["O", "4a", 0.1805, 0.208, 0.8619]]}}, "notes_on_the_results": {"notes": ["DFT reaches this structure both by itself and after a learned potential has taken the relaxation's first steps. No distortion of lower symmetry was looked for, except any that an order of spins or orbitals brings, so the crystal may be unstable against one.", "Its volume ends 5% smaller than in the measured structure from which it began. The calculation leaves out thermal and zero-point expansion.", "The strongest bonds, judged by their lengths, form separate C₅H₄O₂ groups, and the shortest contact between those is H–H at 2.19 Å. Between atoms other than H it is C–O at 3.14 Å.", "Another structure of this formula, one from the Materials Project in space group P-1, whose strongest bonds, judged by their lengths, form chains, lies 71 meV per atom below the crystal. That structure has a formation energy of −0.359 eV per atom and 8.8 Å³ per atom, and is listed with 22 atoms in its primitive cell. On its own mesh of k-points, that structure's gap is 3.5 eV in r²SCAN+rVV10.", "The relaxed crystal is itself among the listed phases, and the Materials Project or the COD lists a sample in its space group.", "No moments survive from a start with parallel spins.", "The band gap is indirect, from a point near k = (0, 0.37, 0) to Γ. The least direct gap lies at a point near k = (0, 0, 0.2). Here k is in the reciprocal axes of the conventional cell."]}, "run_times": {"relaxation_and_ground_state": ["The learned potential PET-MAD, first guess at the structure, which DFT may not use (44 atoms): 28 s on 4 vCPUs (AMD EPYC).", "r²SCAN+rVV10 single point, 2 runs (44 atoms, spin-polarised): 12 s (20 k-points) and 13 s (18 k-points) on 16 vCPUs (AMD EPYC).", "r²SCAN+rVV10 relaxation, 4 runs (44 atoms): from 11 s (20 k-points, 2 steps) to 27 s (18 k-points, 15 steps) on 16 vCPUs (AMD EPYC), summing to 75 s.", "r²SCAN+rVV10 single point with band energies, 3 runs (44 atoms, 20 k-points): from 7 s (bands at 6 k-points) to 20 s (bands at 51 k-points) on 16 vCPUs (AMD EPYC), summing to 38 s.", "Together these used 39 vCPU-minutes."]}}